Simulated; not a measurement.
{"formula": "Sr2Au2Zn", "space_group": "C2/m", "property": "Mössbauer parameters", "of": {"nucleus": "197Au"}, "method": {"name": "r²SCAN", "program": "dft", "known_error": "Those of linear gold(I) were 11 to 38% too small, and those of square-planar gold(III) up to 1.9 mm/s off, most of all where the measured one is near zero."}, "notes": ["Spin–orbit coupling is left out, which can move the gradients at and beside Au. In our tests it moved some heavy elements' by next to nothing, and Bi's in Bi₂Se₃ by over half.", "The line was fitted to shifts from −1.47 to +2.45 mm/s, so one outside that range may be further off."], "structure": {"cell": {"a": 11.423, "b": 4.556, "c": 11.477, "beta": 118.47}, "sites": [["Sr", "4i", 0.0123, 0, 0.34], ["Sr", "4i", 0.1907, 0, 0.1117], ["Au", "4i", 0.3475, 0, 0.433], ["Au", "4i", 0.4881, 0, 0.1224], ["Zn", "4i", 0.2788, 0, 0.6459]], "relaxed_in": "r²SCAN", "starting_structure": "a calculated one from the Alexandria database"}, "values": {"sites": {"Au1": {"isomer_shift_mm_per_s": null, "quadrupole_splitting_mm_per_s": 1.15, "Vzz_1e21_V_per_m2": 10.7, "asymmetry": 0.33, "Vzz_axis": "at 79° to its shortest bond (to Zn)"}, "Au2": {"isomer_shift_mm_per_s": null, "quadrupole_splitting_mm_per_s": -1.68, "Vzz_1e21_V_per_m2": -15.1, "asymmetry": 0.54, "Vzz_axis": "at 16° to its shortest bond (to Zn)"}}}, "ground_state": {"method": "r²SCAN", "program": "dft", "energy_above_hull_meV_per_atom": 15, "magnetic_order": "none"}, "notes_on_the_results": {"notes": ["The parameters are for atoms at rest. Velocities are for the γ ray of 77.3 keV. The splitting has the sign of eQVzz, for the ground level's tabulated quadrupole moment Q of +547 mb (Stone, IAEA, INDC(NDS)-0833, 2021). A site's number counts its element's sites in the structure's order.", "At Au1 the isomer shift comes out as +5.64 mm/s.", "At Au2 the isomer shift comes out as +6.30 mm/s.", "By Löwdin's projections in the DFT code, Au1's d orbitals hold 9.73 electrons, and dxy + dx²−y² − (dxz + dyz)/2 − dz² is 0.00, with z along the axis of Vzz; Au2's d orbitals hold 9.72 electrons, and dxy + dx²−y² − (dxz + dyz)/2 − dz² is 0.00, with z along the axis of Vzz. These counts move charge from anions to cations, so they compare only between sites with like neighbours, and to about 0.03 electron. A positive imbalance makes Vzz more positive, but uneven p orbitals, which aren't counted, often outweigh it.", "The isomer shift is against a source in Pt, from the density at the nucleus by a straight line that is fitted to the measured shifts of 12 sites. It misses those by nearly a fifth of their range, so the shift isn't given as a value."]}, "run_times": {"this_property": ["r²SCAN single point with electric field gradients (10 atoms, 1,701 k-points): 50 s on 16 vCPUs (Intel Xeon).", "r²SCAN single point with electric field gradients on a coarser k-mesh as a check (10 atoms, 882 k-points): 54 s on 16 vCPUs (Intel Xeon).", "r²SCAN single point (10 atoms, 450 k-points): 28 s on 16 vCPUs (AMD EPYC).", "Together these used 35 vCPU-minutes."]}}